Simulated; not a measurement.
{"formula": "CeIrSi", "space_group": "P2_13", "property": "a calculation that gave no result", "of": {"calculation": "magnetocrystalline anisotropy", "settings": {"functional": "r2SCAN", "self-consistent": false}}, "method": {"name": "magnetocrystalline anisotropy, for the crystal as relaxed in r²SCAN", "program": "dft"}, "notes": ["The remaining notes are on the crystal's structure and ground state.", "r²SCAN leaves the 4f electron of trivalent Ce at the Fermi level, which can make an insulator a metal. A partly filled 4f shell has several states in r²SCAN, and a calculation can end in one that is up to 0.1 eV per atom above the lowest.", "r²SCAN can give a metal moments that are too large, or that the real one lacks, and can choose the wrong order."], "caution": "The crystal's structure or ground state is in some doubt; see the notes after the results.", "structure": {"cell": {"a": 6.344}, "sites": [["Ce", "4a", 0.1179, 0.1179, 0.1179], ["Ir", "4a", 0.8182, 0.8182, 0.8182], ["Si", "4a", 0.4103, 0.4103, 0.4103]], "relaxed_in": "r²SCAN", "starting_structure": "a measured one from the Crystallography Open Database"}, "ground_state": {"method": "r²SCAN", "program": "dft", "energy_above_hull_meV_per_atom": 0, "magnetic_order": "antiferromagnetic", "kind_of_order_is_decided_in_this_method": false}, "notes_on_the_results": {"notes": ["The anisotropy is not settled, since the spins' response to spin–orbit coupling could not be solved.", "The remaining notes are on the crystal's structure and ground state.", "The magnetic order is undecided, since the lowest states are too close to rank with confidence."]}, "run_times": {"this_calculation": ["r²SCAN single point with force-theorem magnetic anisotropy, with its SCF unconverged (24 atoms, 72 k-points, spin-polarised): 21 min on 16 vCPUs (AMD EPYC).", "r²SCAN single point with force-theorem magnetic anisotropy, stopped by an error (24 atoms, 72 k-points, spin-polarised): 45 min on 16 vCPUs (AMD EPYC).", "Together these used 18 vCPU-hours."]}}